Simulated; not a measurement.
{"material": "LaPd₅ on 4H-SiC(000-1)", "family": "contacts to silicon carbide", "design": {"semiconductor": "4H-SiC", "face": "(000-1)", "contact": "LaPd5"}, "name": "LaPd₅ on 4H-SiC(000-1)", "semiconductor": "4H-SiC", "semiconductor_face": "(000-1)", "contact": "LaPd5", "contact_structure": "relaxed from COD 1522597", "contact_space_group": "P6/mmm", "spin": "none, so any magnetic order is left out", "terminating_element": null, "segregated_element": null, "method": "Periodic cells of alternating semiconductor and contact, each with two interfaces and its own orientation of the contact, which takes the strain. The learned potential PET-MAD chose each cell's endings and arrangement. Our DFT code then relaxed all but the semiconductor's middle in r²SCAN (PAW, 480 eV). A barrier joins r²SCAN's Fermi level to the bulk's HSE06 band edges through the electrostatic potential in that middle, with spin–orbit coupling in the valence edge. It is the named face's, and the interface energy is the mean of that face's and the opposite one's. The interface energy is against the bulk semiconductor and the strained contact, whose strain energy is the learned potential's, at the chemical potentials given, which are in the middle of any range that is left free, and against the pure element for any added atoms. That with no reservoir has each cell at the potentials that favour it least, of those that the two crystals allow. A relaxation has settled once its forces are under 0.12 eV/Å and the next step promises under 0.03 eV, or once they are under 0.35 eV/Å and two steps have gained under 0.03 eV.", "check_against_measurements": {"summary": "This method failed its comparison with measurements on such contacts. Against 8 published barriers of cleanly laid or reacted contacts on bare 6H-SiC, it was 0.39 eV off (root mean square), and 0.18 eV too high on average. Seven more, on oxygen-covered 3C-SiC, were 0.71 eV too low. Over all 15, the difference between two contacts was 0.51 eV off, which is worse than the 0.41 eV of predicting none, and had the right sign in only 12 of 23 pairs that differ by 0.2 eV or more. Most compounds, and interface energies, are unchecked. The calculated gaps are 0.11 to 0.14 eV under the measured ones in Hara's thesis (Kyoto University). So these values are this method's, and aren't known to be a real contact's.", "properties": {}}, "notes": ["with one cell, the barrier is that of the arrangement found, and another search could give a different one", "on this polar face the barrier is rough, as the potential's slope in the semiconductor's middle is followed in a straight line to the face", "every interface is clean and at 0 K; the search lets the outer 3 to 4 Å of each crystal mix, which for a reactive metal can take up most or all of the contact, as that may be only 11 Å thick", "the search is short and can miss the lowest arrangement, and the barriers have no image lowering or band bending", "the k-mesh is shifted to leave out the zone's centre, so states at a band's very edge aren't sampled; a negative barrier means that the Fermi level lies in the band, and its size is rough", "VASP supplied the band edges' small steps from the k-mesh to the true extrema, and the spin–orbit shift", "the search could add or remove outer atoms, so the element that meets the contact needn't be the one that usually ends this face"], "electron_barrier_eV": 1.21, "hole_barrier_eV": 1.93, "hse06_band_gap_eV": 3.14, "interface_energy_J_per_m2": 0.26, "interface_energy_with_no_reservoir_J_per_m2": 1.08, "values_are": "means over the cells", "cells_without_a_result": 0, "barrier_standard_error_eV": 0.27, "barrier_standard_error_is": "from the 0.27 eV by which such a contact's cells usually scatter", "chemical_potentials_against_the_elements_eV": {"Si": -0.36, "C": -0.36, "La": -1.82, "Pd": -0.36}, "cells": [{"contact_face": "(0001)", "contact_strains_percent": [-0.3, -0.3], "area_angstrom2": 24.6, "formula": "C24La3Pd18Si28", "electron_barrier_eV": 1.21, "hole_barrier_eV": 1.93, "interface_energy_J_per_m2": 0.26, "rough_electron_barrier_at_the_opposite_face_eV": 1.69, "k_mesh": [6, 6, 1], "largest_force_eV_per_angstrom": 0.099, "relaxation_settled": true, "thickest_mixed_layer_angstrom": 0.5, "contact_atoms": 21, "contact_atoms_over_3.6_angstrom_from_the_semiconductors": 12, "structure_from_the_learned_potential": {"lattice_angstrom": [[4.614, 2.664, 0.0], [-4.614, 2.664, 0.0], [-3.081, -0.304, 37.782]], "species": ["La", "Pd", "Pd", "Si", "Pd", "Pd", "Pd", "Si", "Si", "Si", "C", "C", "C", "Si", "Si", "Si", "C", "C", "C", "Si", "Si", "Si", "C", "C", "C", "Si", "Si", "Si", "C", "C", "C", "Si", "Si", "Si", "C", "C", "C", "Si", "Si", "Si", "C", "C", "C", "Si", "Si", "Si", "C", "C", "C", "Si", "Si", "Si", "C", "C", "C", "Si", "Si", "Si", "Pd", "Pd", "Pd", "Pd", "Pd", "La", "Pd", "Pd", "Pd", "La", "Pd", "Pd", "Pd", "Pd", "Pd"], "cartesian_positions_angstrom": [[-1.537, 1.198, -15.73], [1.601, 1.204, -15.064], [-0.053, 3.869, -15.064], [-1.535, 4.34, -13.154], [0.428, 0.21, -12.742], [1.118, 2.876, -12.74], [-1.531, 2.105, -12.642], [-4.6, 2.675, -10.418], [1.529, 2.675, -10.418], [-1.536, 2.656, -10.364], [-3.068, 3.564, -9.765], [-0.004, 3.563, -9.765], [3.077, 3.539, -9.764], [-0.001, 3.558, -7.869], [-3.076, 3.557, -7.868], [-1.538, 0.886, -7.868], [-3.076, 1.779, -7.253], [-0.002, 1.78, -7.253], [-1.539, 4.441, -7.247], [-0.001, 1.778, -5.354], [1.538, 4.442, -5.354], [-1.538, 4.441, -5.352], [1.537, 0.889, -4.722], [-1.539, 0.89, -4.722], [-0.0, 3.553, -4.722], [1.538, 0.888, -2.832], [-1.538, 0.888, -2.832], [0.0, 3.552, -2.832], [-1.538, 2.664, -2.209], [0.0, 0.0, -2.209], [1.538, 2.664, -2.209], [-1.538, 2.664, -0.315], [0.0, 0.0, -0.315], [1.538, 2.664, -0.315], [1.538, 0.888, 0.315], [-1.538, 0.888, 0.315], [0.0, 3.552, 0.315], [1.538, 0.888, 2.203], [-1.538, 0.888, 2.203], [0.0, 3.552, 2.203], [0.0, 1.776, 2.826], [1.538, 4.44, 2.826], [-1.538, 4.44, 2.826], [-0.0, 1.772, 4.717], [1.54, 4.441, 4.717], [-1.541, 4.44, 4.717], [1.538, 0.887, 5.367], [-1.538, 0.887, 5.366], [-0.0, 3.55, 5.336], [-0.001, 3.55, 7.207], [-1.538, 0.886, 7.257], [1.538, 0.885, 7.258], [1.532, 2.664, 7.867], [-0.001, -0.008, 7.868], [-1.533, 2.664, 7.869], [1.258, 2.821, 9.731], [-1.259, 2.822, 9.733], [-0.0, 5.001, 9.733], [0.001, 1.469, 11.225], [2.811, 1.923, 11.224], [-2.813, 1.922, 11.226], [-1.531, 0.887, 13.502], [1.533, 0.885, 13.502], [-0.005, 3.547, 13.954], [2.273, 2.241, 15.807], [0.002, 0.843, 15.819], [-2.265, 2.242, 15.807], [-0.006, 3.554, 18.016], [-1.559, 0.89, 18.091], [1.555, 0.888, 18.092], [2.336, 2.212, 20.386], [0.001, 0.927, 20.335], [-2.333, 2.212, 20.389]]}, "structure_relaxed_in_r2scan": {"lattice_angstrom": [[4.614, 2.664, 0.0], [-4.614, 2.664, 0.0], [-3.081, -0.317, 37.766]], "species": ["La", "Pd", "Pd", "Si", "Pd", "Pd", "Pd", "Si", "Si", "Si", "C", "C", "C", "Si", "Si", "Si", "C", "C", "C", "Si", "Si", "Si", "C", "C", "C", "Si", "Si", "Si", "C", "C", "C", "Si", "Si", "Si", "C", "C", "C", "Si", "Si", "Si", "C", "C", "C", "Si", "Si", "Si", "C", "C", "C", "Si", "Si", "Si", "C", "C", "C", "Si", "Si", "Si", "Pd", "Pd", "Pd", "Pd", "Pd", "La", "Pd", "Pd", "Pd", "La", "Pd", "Pd", "Pd", "Pd", "Pd"], "cartesian_positions_angstrom": [[-1.534, 1.215, -15.69], [1.624, 1.201, -15.052], [-0.077, 3.865, -15.052], [-1.534, 4.336, -13.11], [0.426, 0.203, -12.751], [1.119, 2.866, -12.752], [-1.534, 2.094, -12.645], [-4.601, 2.676, -10.433], [1.528, 2.676, -10.433], [-1.537, 2.662, -10.379], [-3.068, 3.566, -9.764], [-0.005, 3.566, -9.764], [3.077, 3.542, -9.767], [-0.001, 3.558, -7.876], [-3.073, 3.558, -7.876], [-1.537, 0.885, -7.876], [-3.074, 1.78, -7.249], [-0.001, 1.78, -7.249], [-1.537, 4.442, -7.238], [-0.0, 1.778, -5.356], [1.538, 4.442, -5.356], [-1.538, 4.442, -5.351], [1.537, 0.89, -4.719], [-1.538, 0.891, -4.718], [0.001, 3.553, -4.719], [1.538, 0.888, -2.832], [-1.538, 0.888, -2.832], [0.0, 3.552, -2.832], [-1.538, 2.664, -2.209], [0.0, 0.0, -2.209], [1.538, 2.664, -2.209], [-1.538, 2.664, -0.315], [0.0, 0.0, -0.315], [1.538, 2.664, -0.315], [1.538, 0.888, 0.315], [-1.538, 0.888, 0.315], [0.0, 3.552, 0.315], [1.538, 0.888, 2.203], [-1.538, 0.888, 2.203], [0.0, 3.552, 2.203], [0.0, 1.776, 2.826], [1.538, 4.44, 2.826], [-1.538, 4.44, 2.826], [-0.0, 1.771, 4.72], [1.541, 4.443, 4.72], [-1.542, 4.443, 4.72], [1.538, 0.889, 5.364], [-1.538, 0.889, 5.364], [-0.0, 3.552, 5.329], [-0.0, 3.551, 7.2], [-1.539, 0.886, 7.263], [1.537, 0.886, 7.263], [1.528, 2.667, 7.861], [-0.001, -0.012, 7.864], [-1.53, 2.667, 7.86], [1.254, 2.825, 9.723], [-1.256, 2.825, 9.723], [-0.001, 4.999, 9.727], [-0.001, 1.47, 11.217], [2.808, 1.921, 11.216], [-2.81, 1.921, 11.215], [-1.533, 0.889, 13.497], [1.532, 0.888, 13.497], [-0.0, 3.549, 13.979], [2.27, 2.236, 15.816], [-0.0, 0.839, 15.818], [-2.27, 2.236, 15.816], [-0.002, 3.552, 18.029], [-1.545, 0.89, 18.101], [1.543, 0.889, 18.101], [2.339, 2.216, 20.396], [-0.001, 0.949, 20.346], [-2.34, 2.216, 20.396]]}}], "notes_on_the_results": {"notes": ["the search could add or remove atoms at the chemical potentials given, as if from a reservoir, and the interface energy includes what that gained; had the two crystals been their only source, with pure elements left over, the same cells would give 1.08 J/m², or less if those elements reacted in turn"]}, "run_times": ["structure search with the learned potential PET-MAD, 2 runs (73 to 145 atoms): 502 to 944 s each on 16 vCPUs (AMD EPYC).", "r²SCAN relaxation in our DFT code (73 atoms): 67 s on 16 vCPUs (AMD EPYC).", "r²SCAN single point in our DFT code (73 atoms): 153 s on 16 vCPUs (AMD EPYC)."]}